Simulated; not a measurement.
{"material": "amorphous Ti₀.₈Hf₀.₂O₂ on GaN", "family": "amorphous insulators on GaN and silicon carbide", "design": {"channel": "GaN", "host": "Ti", "guest": "Hf", "share": 0.2, "nitrogen": 0}, "what": "one periodic stack of amorphous Ti₀.₈Hf₀.₂O₂ and GaN(0001), with two interfaces", "formula": "Ga120Hf7Ti28H18N120O79", "method": "Quenched from the melt with the learned potential PET-MAD, and partly relaxed in r²SCAN with the channel's inner planes held. The barriers use this stack's line-up, HSE06 edges for the channel, and dielectric-dependent PBE0 edges for the vibrating glass. The channel is two mirrored halves, whose backs are capped with hydrogen and face each other across a gap.", "check_against_measurements": {"summary": "Barriers for holes were compared with 18 photoemission values from three groups, mostly of simple oxides on GaN. A change of insulator within one group's values was 0.63 eV off, against 1.03 eV for predicting no change, but among the metal oxides alone it was hardly better than predicting no change. Barriers for electrons failed the same check (1.6 eV off, no better than no change), and oxynitrides, the interface's own dipole and the other properties are unchecked.", "properties": {"barrier for holes": {"bar": "missed, with an error in a change of 0.63 eV, where 0.5 was allowed and predicting no change gives 1.03", "least_change_taken_as_resolved": "0.65 eV"}}, "failed": {"barrier for electrons": "an error in a change of 1.63 eV, against a bar of 0.50 and 1.60 for predicting no change"}}, "known_limit": "Against 12 measured cases on GaN and SiC, ten of this method's conduction edges were within about 0.8 eV, as often high as low. MgO's was about 3 eV too low, and that of an oxide of Al and Ti 1.5 eV too high. So a change in the barrier for electrons between insulators was no better than predicting none.", "caveats": ["By our own rule, a cell is partly crystallised if its cations' strongest Bragg peak is over half a perfect crystal's. Glassy ones have 0.15 to 0.4 of it, and some lie between.", "The hybrid's gaps of these glasses can miss those of real films by about 2 eV either way. Silica's is 9.9 eV against a measured 8.9 (Afanas'ev and Stesmans, 2000), and MgO's barriers on GaN are 2.3 eV for holes and 0.1 for electrons, against a measured 1.2 and 2.8 (Supardan and colleagues, 2019)."], "against_photoemission": "This very pair wasn't compared. In the check's TiO₂ on GaN, the insulator's conduction edge over the channel's valence edge is 0.53 eV above one group's measured value, and the barrier for holes is 0.34 eV above one group's measured value. This design may miss by another amount.", "quench_ps": 14.1, "partly_crystallised": false, "strongest_bragg_peak_of_the_cations": 0.233, "barriers_ev": {"electrons": 0.756, "holes": 0.895}, "r2scan_gap_at_one_k_point_ev": 2.328, "largest_force_left_ev_angstrom": 0.092, "structure_from_learned_potential": {"lattice_angstrom": [[9.567, 5.524, 0.0], [-9.567, 5.524, 0.0], [0.0, 0.0, 44.254]], "sites_fractional": [["Ga", 0.9939, 0.4973, 0.6336], ["Ga", 0.163, 0.8295, 0.6353], ["Ga", 0.9945, 0.9978, 0.6316], ["Ga", 0.1632, 0.3305, 0.6348], ["Ga", 0.332, 0.6668, 0.6348], ["Ga", 0.3324, 0.1659, 0.6336], ["Ga", 0.4949, 0.4968, 0.6342], ["Ga", 0.661, 0.83, 0.6331], ["Ga", 0.4965, 0.0004, 0.6347], ["Ga", 0.6643, 0.3299, 0.6337], ["Ga", 0.8298, 0.6655, 0.633], ["Ga", 0.8313, 0.1662, 0.6318], ["N", 0.1632, 0.6631, 0.6202], ["N", 0.3277, 0.9968, 0.6199], ["N", 0.1647, 0.1648, 0.6196], ["N", 0.3284, 0.4985, 0.62], ["N", 0.4968, 0.8344, 0.6195], ["N", 0.4996, 0.3332, 0.6194], ["N", 0.6616, 0.6625, 0.6192], ["N", 0.8265, 0.9974, 0.6181], ["N", 0.6631, 0.1635, 0.6189], ["N", 0.828, 0.4981, 0.6191], ["N", 0.9993, 0.8323, 0.6193], ["N", 0.0004, 0.3345, 0.6191], ["Ga", 0.1665, 0.6663, 0.5758], ["Ga", 0.3324, 0.9993, 0.5757], ["Ga", 0.1669, 0.1669, 0.5753], ["Ga", 0.3325, 0.5, 0.5758], ["Ga", 0.4996, 0.8338, 0.5755], ["Ga", 0.5003, 0.3337, 0.5754], ["Ga", 0.6659, 0.6657, 0.5753], ["Ga", 0.832, 0.9994, 0.5746], ["Ga", 0.6656, 0.1659, 0.5751], ["Ga", 0.8325, 0.4995, 0.5752], ["Ga", 0.0006, 0.8331, 0.5753], ["Ga", 0.0008, 0.334, 0.5752], ["N", 0.0, 0.5, 0.5609], ["N", 0.1667, 0.8333, 0.5609], ["N", 0.0, 0.0, 0.5609], ["N", 0.1667, 0.3333, 0.5609], ["N", 0.3333, 0.6667, 0.5609], ["N", 0.3333, 0.1667, 0.5609], ["N", 0.5, 0.5, 0.5609], ["N", 0.6667, 0.8333, 0.5609], ["N", 0.5, 0.0, 0.5609], ["N", 0.6667, 0.3333, 0.5609], ["N", 0.8333, 0.6667, 0.5609], ["N", 0.8333, 0.1667, 0.5609], ["Ga", 0.0, 0.5, 0.5166], ["Ga", 0.1667, 0.8333, 0.5166], ["Ga", 0.0, 0.0, 0.5166], ["Ga", 0.1667, 0.3333, 0.5166], ["Ga", 0.3333, 0.6667, 0.5166], ["Ga", 0.3333, 0.1667, 0.5166], ["Ga", 0.5, 0.5, 0.5166], ["Ga", 0.6667, 0.8333, 0.5166], ["Ga", 0.5, 0.0, 0.5166], ["Ga", 0.6667, 0.3333, 0.5166], ["Ga", 0.8333, 0.6667, 0.5166], ["Ga", 0.8333, 0.1667, 0.5166], ["N", 0.1667, 0.6667, 0.5022], ["N", 0.3333, 1.0, 0.5022], ["N", 0.1667, 0.1667, 0.5022], ["N", 0.3333, 0.5, 0.5022], ["N", 0.5, 0.8333, 0.5022], ["N", 0.5, 0.3333, 0.5022], ["N", 0.6667, 0.6667, 0.5022], ["N", 0.8333, 1.0, 0.5022], ["N", 0.6667, 0.1667, 0.5022], ["N", 0.8333, 0.5, 0.5022], ["N", 0.0, 0.8333, 0.5022], ["N", 1.0, 0.3333, 0.5022], ["Ga", 0.1667, 0.6667, 0.458], ["Ga", 0.3333, 1.0, 0.458], ["Ga", 0.1667, 0.1667, 0.458], ["Ga", 0.3333, 0.5, 0.458], ["Ga", 0.5, 0.8333, 0.458], ["Ga", 0.5, 0.3333, 0.458], ["Ga", 0.6667, 0.6667, 0.458], ["Ga", 0.8333, 1.0, 0.458], ["Ga", 0.6667, 0.1667, 0.458], ["Ga", 0.8333, 0.5, 0.458], ["Ga", 0.0, 0.8333, 0.458], ["Ga", 1.0, 0.3333, 0.458], ["N", 0.0, 0.5, 0.4435], ["N", 0.1667, 0.8333, 0.4435], ["N", 0.0, 0.0, 0.4435], ["N", 0.1667, 0.3333, 0.4435], ["N", 0.3333, 0.6667, 0.4435], ["N", 0.3333, 0.1667, 0.4435], ["N", 0.5, 0.5, 0.4435], ["N", 0.6667, 0.8333, 0.4435], ["N", 0.5, 0.0, 0.4435], ["N", 0.6667, 0.3333, 0.4435], ["N", 0.8333, 0.6667, 0.4435], ["N", 0.8333, 0.1667, 0.4435], ["Ga", 0.0, 0.5, 0.3993], ["Ga", 0.1667, 0.8333, 0.3993], ["Ga", 0.0, 0.0, 0.3993], ["Ga", 0.1667, 0.3333, 0.3993], ["Ga", 0.3333, 0.6667, 0.3993], ["Ga", 0.3333, 0.1667, 0.3993], ["Ga", 0.5, 0.5, 0.3993], ["Ga", 0.6667, 0.8333, 0.3993], ["Ga", 0.5, 0.0, 0.3993], ["Ga", 0.6667, 0.3333, 0.3993], ["Ga", 0.8333, 0.6667, 0.3993], ["Ga", 0.8333, 0.1667, 0.3993], ["N", 0.1667, 0.6667, 0.3848], ["N", 0.3333, 1.0, 0.3848], ["N", 0.1667, 0.1667, 0.3848], ["N", 0.3333, 0.5, 0.3848], ["N", 0.5, 0.8333, 0.3848], ["N", 0.5, 0.3333, 0.3848], ["N", 0.6667, 0.6667, 0.3848], ["N", 0.8333, 1.0, 0.3848], ["N", 0.6667, 0.1667, 0.3848], ["N", 0.8333, 0.5, 0.3848], ["N", 0.0, 0.8333, 0.3848], ["N", 1.0, 0.3333, 0.3848], ["H", 0.3333, 1.0, 0.3617], ["H", 0.1667, 0.1667, 0.3617], ["H", 0.3333, 0.5, 0.3617], ["H", 0.5, 0.8333, 0.3617], ["H", 0.6667, 0.6667, 0.3617], ["H", 0.6667, 0.1667, 0.3617], ["H", 0.8333, 0.5, 0.3617], ["H", 0.0, 0.8333, 0.3617], ["H", 1.0, 0.3333, 0.3617], ["Ga", 0.0048, 0.5044, 0.0007], ["Ga", 0.164, 0.8339, 0.0003], ["Ga", 0.9958, 0.9988, 0.9998], ["Ga", 0.1684, 0.3403, 0.9972], ["Ga", 0.3349, 0.6726, 0.9997], ["Ga", 0.3359, 0.1685, 0.9987], ["Ga", 0.5009, 0.5013, 0.9997], ["Ga", 0.6666, 0.84, 0.9978], ["Ga", 0.5052, 0.0058, 0.002], ["Ga", 0.6679, 0.3343, 0.9994], ["Ga", 0.8335, 0.6675, 0.0022], ["Ga", 0.8414, 0.1732, 0.0021], ["N", 0.17, 0.6723, 0.015], ["N", 0.3331, 0.0011, 0.014], ["N", 0.1665, 0.1691, 0.0114], ["N", 0.3358, 0.505, 0.0137], ["N", 0.502, 0.8368, 0.0146], ["N", 0.5008, 0.3341, 0.0145], ["N", 0.6658, 0.672, 0.0134], ["N", 0.8319, 0.9997, 0.015], ["N", 0.673, 0.1726, 0.0151], ["N", 0.8346, 0.4998, 0.0144], ["N", 0.999, 0.8357, 0.0157], ["N", 0.0075, 0.3406, 0.0155], ["Ga", 0.1673, 0.6675, 0.0588], ["Ga", 0.333, 0.0, 0.0584], ["Ga", 0.1669, 0.1675, 0.0574], ["Ga", 0.3334, 0.5006, 0.058], ["Ga", 0.5006, 0.8332, 0.0586], ["Ga", 0.5003, 0.3335, 0.0584], ["Ga", 0.666, 0.6678, 0.0581], ["Ga", 0.8327, 0.9989, 0.0587], ["Ga", 0.668, 0.1681, 0.059], ["Ga", 0.8335, 0.4993, 0.0587], ["Ga", 0.0002, 0.8341, 0.0591], ["Ga", 0.002, 0.3346, 0.0589], ["N", 0.0, 0.5, 0.0732], ["N", 0.1667, 0.8333, 0.0732], ["N", 0.0, 0.0, 0.0732], ["N", 0.1667, 0.3333, 0.0732], ["N", 0.3333, 0.6667, 0.0732], ["N", 0.3333, 0.1667, 0.0732], ["N", 0.5, 0.5, 0.0732], ["N", 0.6667, 0.8333, 0.0732], ["N", 0.5, 0.0, 0.0732], ["N", 0.6667, 0.3333, 0.0732], ["N", 0.8333, 0.6667, 0.0732], ["N", 0.8333, 0.1667, 0.0732], ["Ga", 0.0, 0.5, 0.1174], ["Ga", 0.1667, 0.8333, 0.1174], ["Ga", 0.0, 0.0, 0.1174], ["Ga", 0.1667, 0.3333, 0.1174], ["Ga", 0.3333, 0.6667, 0.1174], ["Ga", 0.3333, 0.1667, 0.1174], ["Ga", 0.5, 0.5, 0.1174], ["Ga", 0.6667, 0.8333, 0.1174], ["Ga", 0.5, 0.0, 0.1174], ["Ga", 0.6667, 0.3333, 0.1174], ["Ga", 0.8333, 0.6667, 0.1174], ["Ga", 0.8333, 0.1667, 0.1174], ["N", 0.1667, 0.6667, 0.1318], ["N", 0.3333, 1.0, 0.1318], ["N", 0.1667, 0.1667, 0.1318], ["N", 0.3333, 0.5, 0.1318], ["N", 0.5, 0.8333, 0.1318], ["N", 0.5, 0.3333, 0.1318], ["N", 0.6667, 0.6667, 0.1318], ["N", 0.8333, 1.0, 0.1318], ["N", 0.6667, 0.1667, 0.1318], ["N", 0.8333, 0.5, 0.1318], ["N", 0.0, 0.8333, 0.1318], ["N", 1.0, 0.3333, 0.1318], ["Ga", 0.1667, 0.6667, 0.1761], ["Ga", 0.3333, 1.0, 0.1761], ["Ga", 0.1667, 0.1667, 0.1761], ["Ga", 0.3333, 0.5, 0.1761], ["Ga", 0.5, 0.8333, 0.1761], ["Ga", 0.5, 0.3333, 0.1761], ["Ga", 0.6667, 0.6667, 0.1761], ["Ga", 0.8333, 1.0, 0.1761], ["Ga", 0.6667, 0.1667, 0.1761], ["Ga", 0.8333, 0.5, 0.1761], ["Ga", 0.0, 0.8333, 0.1761], ["Ga", 1.0, 0.3333, 0.1761], ["N", 0.0, 0.5, 0.1905], ["N", 0.1667, 0.8333, 0.1905], ["N", 0.0, 0.0, 0.1905], ["N", 0.1667, 0.3333, 0.1905], ["N", 0.3333, 0.6667, 0.1905], ["N", 0.3333, 0.1667, 0.1905], ["N", 0.5, 0.5, 0.1905], ["N", 0.6667, 0.8333, 0.1905], ["N", 0.5, 0.0, 0.1905], ["N", 0.6667, 0.3333, 0.1905], ["N", 0.8333, 0.6667, 0.1905], ["N", 0.8333, 0.1667, 0.1905], ["Ga", 0.0, 0.5, 0.2348], ["Ga", 0.1667, 0.8333, 0.2348], ["Ga", 0.0, 0.0, 0.2348], ["Ga", 0.1667, 0.3333, 0.2348], ["Ga", 0.3333, 0.6667, 0.2348], ["Ga", 0.3333, 0.1667, 0.2348], ["Ga", 0.5, 0.5, 0.2348], ["Ga", 0.6667, 0.8333, 0.2348], ["Ga", 0.5, 0.0, 0.2348], ["Ga", 0.6667, 0.3333, 0.2348], ["Ga", 0.8333, 0.6667, 0.2348], ["Ga", 0.8333, 0.1667, 0.2348], ["N", 0.1667, 0.6667, 0.2492], ["N", 0.3333, 1.0, 0.2492], ["N", 0.1667, 0.1667, 0.2492], ["N", 0.3333, 0.5, 0.2492], ["N", 0.5, 0.8333, 0.2492], ["N", 0.5, 0.3333, 0.2492], ["N", 0.6667, 0.6667, 0.2492], ["N", 0.8333, 1.0, 0.2492], ["N", 0.6667, 0.1667, 0.2492], ["N", 0.8333, 0.5, 0.2492], ["N", 0.0, 0.8333, 0.2492], ["N", 1.0, 0.3333, 0.2492], ["H", 0.3333, 1.0, 0.2723], ["H", 0.1667, 0.1667, 0.2723], ["H", 0.3333, 0.5, 0.2723], ["H", 0.5, 0.8333, 0.2723], ["H", 0.6667, 0.6667, 0.2723], ["H", 0.6667, 0.1667, 0.2723], ["H", 0.8333, 0.5, 0.2723], ["H", 0.0, 0.8333, 0.2723], ["H", 1.0, 0.3333, 0.2723], ["O", 0.5129, 0.4886, 0.9582], ["O", 0.9508, 0.9509, 0.9579], ["Ti", 0.2272, 0.843, 0.891], ["Hf", 0.3398, 0.846, 0.7047], ["O", 0.6159, 0.408, 0.8438], ["O", 0.4732, 0.8903, 0.8107], ["Ti", 0.4812, 0.6642, 0.7049], ["O", 0.5718, 0.7362, 0.843], ["Ti", 0.9808, 0.8205, 0.9389], ["Ti", 0.9816, 0.1397, 0.6994], ["Hf", 0.9708, 0.7094, 0.8117], ["O", 0.0209, 0.3822, 0.9077], ["Ti", 0.7364, 0.6793, 0.7613], ["O", 0.6605, 0.704, 0.7247], ["O", 0.8022, 0.6951, 0.8392], ["O", 0.2154, 0.3858, 0.9561], ["O", 0.9845, 0.0794, 0.9025], ["O", 0.8483, 0.2921, 0.8562], ["O", 0.9055, 0.1822, 0.9638], ["O", 0.2859, 0.2615, 0.9008], ["O", 0.9654, 0.5743, 0.7786], ["Ti", 0.868, 0.6332, 0.8714], ["O", 0.2456, 0.6148, 0.7886], ["O", 0.4331, 0.2852, 0.7267], ["Hf", 0.8337, 0.0434, 0.9336], ["Hf", 0.8604, 0.1784, 0.7691], ["Ti", 0.4309, 0.6412, 0.8719], ["O", 0.5425, 0.4862, 0.9042], ["O", 0.3487, 0.4922, 0.7236], ["O", 0.2666, 0.2539, 0.775], ["O", 0.1259, 0.1483, 0.7222], ["O", 0.9513, 0.4888, 0.6749], ["O", 0.3605, 0.1673, 0.9569], ["Ti", 0.4697, 0.3336, 0.8731], ["Ti", 0.9967, 0.1065, 0.8216], ["Ti", 0.8119, 0.8244, 0.6966], ["O", 0.4583, 0.4834, 0.6755], ["O", 0.8885, 0.2149, 0.7253], ["O", 0.0657, 0.0302, 0.8471], ["Ti", 0.023, 0.9765, 0.7477], ["O", 0.9792, 0.8353, 0.719], ["Hf", 0.6909, 0.4996, 0.9319], ["O", 0.2903, 0.6369, 0.8516], ["O", 0.3244, 0.8944, 0.8552], ["O", 0.936, 0.4636, 0.7292], ["O", 0.8449, 0.7099, 0.9069], ["O", 0.6518, 0.7417, 0.7889], ["O", 0.8485, 0.6899, 0.6745], ["Ti", 0.3578, 0.4109, 0.9291], ["O", 0.3633, 0.1952, 0.675], ["O", 0.4163, 0.5028, 0.797], ["O", 0.6908, 0.5188, 0.7837], ["Ti", 0.4859, 0.1432, 0.9363], ["O", 0.1759, 0.9845, 0.762], ["O", 0.0783, 0.3769, 0.7654], ["O", 0.1144, 0.292, 0.8218], ["O", 0.9473, 0.9915, 0.672], ["O", 0.4742, 0.0106, 0.6761], ["Ti", 0.3259, 0.345, 0.7011], ["O", 0.4309, 0.4746, 0.8559], ["Ti", 0.1067, 0.5575, 0.761], ["O", 0.0435, 0.516, 0.9603], ["O", 0.5389, 0.2539, 0.9029], ["O", 0.7987, 0.5793, 0.7322], ["O", 0.6565, 0.3282, 0.957], ["Ti", 0.7811, 0.4368, 0.7562], ["Ti", 0.4924, 0.1827, 0.7008], ["O", 0.3476, 0.1589, 0.8547], ["O", 0.3204, 0.5274, 0.9082], ["O", 0.5927, 0.1591, 0.8407], ["O", 0.6592, 0.8788, 0.9552], ["Ti", 0.75, 0.3345, 0.83], ["Ti", 0.6447, 0.8969, 0.8063], ["O", 0.3598, 0.6957, 0.6761], ["O", 0.5344, 0.0288, 0.9607], ["O", 0.5048, 0.7928, 0.9008], ["O", 0.8079, 0.0394, 0.8247], ["Ti", 0.8434, 0.3113, 0.8962], ["O", 0.7424, 0.134, 0.9115], ["O", 0.6533, 0.7984, 0.6744], ["O", 0.3923, 0.0347, 0.7272], ["O", 0.6822, 0.2812, 0.7302], ["O", 0.3487, 0.7046, 0.9576], ["O", 0.1746, 0.8029, 0.8075], ["O", 0.6648, 0.2977, 0.6754], ["O", 0.4282, 0.1326, 0.7925], ["Ti", 0.8278, 0.3188, 0.6987], ["O", 0.1603, 0.7982, 0.677], ["O", 0.862, 0.9759, 0.7237], ["O", 0.116, 0.8209, 0.9599], ["O", 0.1276, 0.936, 0.9056], ["O", 0.8284, 0.6548, 0.9605], ["Hf", 0.9852, 0.658, 0.7045], ["O", 0.8847, 0.5222, 0.8342], ["Ti", 0.1539, 0.5235, 0.9306], ["Ti", 0.2991, 0.751, 0.8202], ["Ti", 0.4784, 0.8544, 0.9358], ["O", 0.6871, 0.9992, 0.772], ["O", 0.1762, 0.6789, 0.9078], ["Ti", 0.1345, 0.0896, 0.8861], ["O", 0.9112, 0.8013, 0.7769], ["O", 0.0446, 0.7468, 0.8622], ["O", 0.7885, 0.3018, 0.7896], ["O", 0.3862, 0.9556, 0.9163], ["O", 0.1551, 0.297, 0.6767], ["O", 0.46, 0.7863, 0.7266], ["O", 0.1653, 0.6991, 0.7297], ["Hf", 0.5853, 0.5726, 0.8234], ["Ti", 0.237, 0.3882, 0.7897], ["O", 0.8582, 0.1963, 0.673], ["Ti", 0.4174, 0.0664, 0.8319], ["Ti", 0.3406, 0.1482, 0.7606], ["O", 0.9778, 0.0827, 0.7792], ["O", 0.8081, 0.4641, 0.8988]]}, "structure_after_r2scan": {"lattice_angstrom": [[9.567, 5.524, 0.0], [-9.567, 5.524, 0.0], [0.0, 0.0, 44.254]], "sites_fractional": [["Ga", 0.9948, 0.4973, 0.6338], ["Ga", 0.1639, 0.8295, 0.6356], ["Ga", 0.9953, 0.9976, 0.6318], ["Ga", 0.1642, 0.3305, 0.6351], ["Ga", 0.3329, 0.6666, 0.635], ["Ga", 0.3333, 0.1658, 0.6338], ["Ga", 0.496, 0.4967, 0.6345], ["Ga", 0.6619, 0.8299, 0.6334], ["Ga", 0.4974, 0.0003, 0.6347], ["Ga", 0.6652, 0.3299, 0.6338], ["Ga", 0.8307, 0.6656, 0.6334], ["Ga", 0.832, 0.1661, 0.6321], ["N", 0.1642, 0.6633, 0.6203], ["N", 0.3287, 0.9969, 0.62], ["N", 0.1655, 0.1648, 0.6198], ["N", 0.3295, 0.4983, 0.6202], ["N", 0.4978, 0.8342, 0.6197], ["N", 0.5004, 0.3331, 0.6195], ["N", 0.6627, 0.6627, 0.6195], ["N", 0.8275, 0.9973, 0.6184], ["N", 0.664, 0.1638, 0.619], ["N", 0.8291, 0.4983, 0.6193], ["N", 0.9999, 0.8322, 0.6195], ["N", 0.0012, 0.3344, 0.6193], ["Ga", 0.1667, 0.6663, 0.576], ["Ga", 0.3324, 0.9993, 0.5758], ["Ga", 0.167, 0.167, 0.5755], ["Ga", 0.3326, 0.4999, 0.5759], ["Ga", 0.4998, 0.8338, 0.5757], ["Ga", 0.5005, 0.3338, 0.5755], ["Ga", 0.666, 0.6658, 0.5754], ["Ga", 0.832, 0.9994, 0.5748], ["Ga", 0.6658, 0.1659, 0.5752], ["Ga", 0.8326, 0.4997, 0.5753], ["Ga", 0.0007, 0.8331, 0.5754], ["Ga", 0.0011, 0.3342, 0.5753], ["N", 0.0, 0.5, 0.5609], ["N", 0.1667, 0.8333, 0.5609], ["N", 0.0, 0.0, 0.5609], ["N", 0.1667, 0.3333, 0.5609], ["N", 0.3333, 0.6667, 0.5609], ["N", 0.3333, 0.1667, 0.5609], ["N", 0.5, 0.5, 0.5609], ["N", 0.6667, 0.8333, 0.5609], ["N", 0.5, 0.0, 0.5609], ["N", 0.6667, 0.3333, 0.5609], ["N", 0.8333, 0.6667, 0.5609], ["N", 0.8333, 0.1667, 0.5609], ["Ga", 0.0, 0.5, 0.5166], ["Ga", 0.1667, 0.8333, 0.5166], ["Ga", 0.0, 0.0, 0.5166], ["Ga", 0.1667, 0.3333, 0.5166], ["Ga", 0.3333, 0.6667, 0.5166], ["Ga", 0.3333, 0.1667, 0.5166], ["Ga", 0.5, 0.5, 0.5166], ["Ga", 0.6667, 0.8333, 0.5166], ["Ga", 0.5, 0.0, 0.5166], ["Ga", 0.6667, 0.3333, 0.5166], ["Ga", 0.8333, 0.6667, 0.5166], ["Ga", 0.8333, 0.1667, 0.5166], ["N", 0.1667, 0.6667, 0.5022], ["N", 0.3333, 1.0, 0.5022], ["N", 0.1667, 0.1667, 0.5022], ["N", 0.3333, 0.5, 0.5022], ["N", 0.5, 0.8333, 0.5022], ["N", 0.5, 0.3333, 0.5022], ["N", 0.6667, 0.6667, 0.5022], ["N", 0.8333, 1.0, 0.5022], ["N", 0.6667, 0.1667, 0.5022], ["N", 0.8333, 0.5, 0.5022], ["N", 0.0, 0.8333, 0.5022], ["N", 1.0, 0.3333, 0.5022], ["Ga", 0.1667, 0.6667, 0.458], ["Ga", 0.3333, 1.0, 0.458], ["Ga", 0.1667, 0.1667, 0.458], ["Ga", 0.3333, 0.5, 0.458], ["Ga", 0.5, 0.8333, 0.458], ["Ga", 0.5, 0.3333, 0.458], ["Ga", 0.6667, 0.6667, 0.458], ["Ga", 0.8333, 1.0, 0.458], ["Ga", 0.6667, 0.1667, 0.458], ["Ga", 0.8333, 0.5, 0.458], ["Ga", 0.0, 0.8333, 0.458], ["Ga", 1.0, 0.3333, 0.458], ["N", 0.0, 0.5, 0.4435], ["N", 0.1667, 0.8333, 0.4435], ["N", 0.0, 0.0, 0.4435], ["N", 0.1667, 0.3333, 0.4435], ["N", 0.3333, 0.6667, 0.4435], ["N", 0.3333, 0.1667, 0.4435], ["N", 0.5, 0.5, 0.4435], ["N", 0.6667, 0.8333, 0.4435], ["N", 0.5, 0.0, 0.4435], ["N", 0.6667, 0.3333, 0.4435], ["N", 0.8333, 0.6667, 0.4435], ["N", 0.8333, 0.1667, 0.4435], ["Ga", 0.0, 0.5, 0.3993], ["Ga", 0.1667, 0.8333, 0.3993], ["Ga", 0.0, 0.0, 0.3993], ["Ga", 0.1667, 0.3333, 0.3993], ["Ga", 0.3333, 0.6667, 0.3993], ["Ga", 0.3333, 0.1667, 0.3993], ["Ga", 0.5, 0.5, 0.3993], ["Ga", 0.6667, 0.8333, 0.3993], ["Ga", 0.5, 0.0, 0.3993], ["Ga", 0.6667, 0.3333, 0.3993], ["Ga", 0.8333, 0.6667, 0.3993], ["Ga", 0.8333, 0.1667, 0.3993], ["N", 0.1667, 0.6667, 0.3848], ["N", 0.3333, 1.0, 0.3848], ["N", 0.1667, 0.1667, 0.3848], ["N", 0.3333, 0.5, 0.3848], ["N", 0.5, 0.8333, 0.3848], ["N", 0.5, 0.3333, 0.3848], ["N", 0.6667, 0.6667, 0.3848], ["N", 0.8333, 1.0, 0.3848], ["N", 0.6667, 0.1667, 0.3848], ["N", 0.8333, 0.5, 0.3848], ["N", 0.0, 0.8333, 0.3848], ["N", 1.0, 0.3333, 0.3848], ["H", 0.3333, 1.0, 0.3617], ["H", 0.1667, 0.1667, 0.3617], ["H", 0.3333, 0.5, 0.3617], ["H", 0.5, 0.8333, 0.3617], ["H", 0.6667, 0.6667, 0.3617], ["H", 0.6667, 0.1667, 0.3617], ["H", 0.8333, 0.5, 0.3617], ["H", 0.0, 0.8333, 0.3617], ["H", 1.0, 0.3333, 0.3617], ["Ga", 0.006, 0.5027, 0.0006], ["Ga", 0.1647, 0.8326, 0.0005], ["Ga", 0.9961, 0.9971, 0.9998], ["Ga", 0.1694, 0.3383, 0.9972], ["Ga", 0.3357, 0.6709, 1.0], ["Ga", 0.337, 0.1675, 0.9986], ["Ga", 0.5018, 0.5002, 0.9999], ["Ga", 0.6673, 0.8389, 0.9979], ["Ga", 0.5064, 0.0044, 0.002], ["Ga", 0.6683, 0.3326, 0.9994], ["Ga", 0.8343, 0.6667, 0.0026], ["Ga", 0.8425, 0.1717, 0.0019], ["N", 0.1706, 0.671, 0.015], ["N", 0.3344, 0.0002, 0.0138], ["N", 0.1672, 0.1674, 0.0115], ["N", 0.3363, 0.5035, 0.0138], ["N", 0.5028, 0.8356, 0.0147], ["N", 0.5016, 0.3329, 0.0146], ["N", 0.6668, 0.6713, 0.0136], ["N", 0.8327, 0.9984, 0.0151], ["N", 0.674, 0.1713, 0.015], ["N", 0.8357, 0.4985, 0.0144], ["N", 0.0002, 0.835, 0.0158], ["N", 0.0084, 0.3387, 0.0155], ["Ga", 0.1674, 0.6674, 0.0587], ["Ga", 0.3331, 0.0, 0.0583], ["Ga", 0.1667, 0.1673, 0.0573], ["Ga", 0.3334, 0.5003, 0.058], ["Ga", 0.5006, 0.8332, 0.0586], ["Ga", 0.5002, 0.3332, 0.0584], ["Ga", 0.666, 0.6678, 0.0582], ["Ga", 0.8327, 0.9989, 0.0587], ["Ga", 0.6681, 0.168, 0.0589], ["Ga", 0.8336, 0.499, 0.0586], ["Ga", 0.0003, 0.834, 0.0592], ["Ga", 0.002, 0.3345, 0.0588], ["N", 0.0, 0.5, 0.0732], ["N", 0.1667, 0.8333, 0.0732], ["N", 0.0, 0.0, 0.0732], ["N", 0.1667, 0.3333, 0.0732], ["N", 0.3333, 0.6667, 0.0732], ["N", 0.3333, 0.1667, 0.0732], ["N", 0.5, 0.5, 0.0732], ["N", 0.6667, 0.8333, 0.0732], ["N", 0.5, 0.0, 0.0732], ["N", 0.6667, 0.3333, 0.0732], ["N", 0.8333, 0.6667, 0.0732], ["N", 0.8333, 0.1667, 0.0732], ["Ga", 0.0, 0.5, 0.1174], ["Ga", 0.1667, 0.8333, 0.1174], ["Ga", 0.0, 0.0, 0.1174], ["Ga", 0.1667, 0.3333, 0.1174], ["Ga", 0.3333, 0.6667, 0.1174], ["Ga", 0.3333, 0.1667, 0.1174], ["Ga", 0.5, 0.5, 0.1174], ["Ga", 0.6667, 0.8333, 0.1174], ["Ga", 0.5, 0.0, 0.1174], ["Ga", 0.6667, 0.3333, 0.1174], ["Ga", 0.8333, 0.6667, 0.1174], ["Ga", 0.8333, 0.1667, 0.1174], ["N", 0.1667, 0.6667, 0.1318], ["N", 0.3333, 1.0, 0.1318], ["N", 0.1667, 0.1667, 0.1318], ["N", 0.3333, 0.5, 0.1318], ["N", 0.5, 0.8333, 0.1318], ["N", 0.5, 0.3333, 0.1318], ["N", 0.6667, 0.6667, 0.1318], ["N", 0.8333, 1.0, 0.1318], ["N", 0.6667, 0.1667, 0.1318], ["N", 0.8333, 0.5, 0.1318], ["N", 0.0, 0.8333, 0.1318], ["N", 1.0, 0.3333, 0.1318], ["Ga", 0.1667, 0.6667, 0.1761], ["Ga", 0.3333, 1.0, 0.1761], ["Ga", 0.1667, 0.1667, 0.1761], ["Ga", 0.3333, 0.5, 0.1761], ["Ga", 0.5, 0.8333, 0.1761], ["Ga", 0.5, 0.3333, 0.1761], ["Ga", 0.6667, 0.6667, 0.1761], ["Ga", 0.8333, 1.0, 0.1761], ["Ga", 0.6667, 0.1667, 0.1761], ["Ga", 0.8333, 0.5, 0.1761], ["Ga", 0.0, 0.8333, 0.1761], ["Ga", 1.0, 0.3333, 0.1761], ["N", 0.0, 0.5, 0.1905], ["N", 0.1667, 0.8333, 0.1905], ["N", 0.0, 0.0, 0.1905], ["N", 0.1667, 0.3333, 0.1905], ["N", 0.3333, 0.6667, 0.1905], ["N", 0.3333, 0.1667, 0.1905], ["N", 0.5, 0.5, 0.1905], ["N", 0.6667, 0.8333, 0.1905], ["N", 0.5, 0.0, 0.1905], ["N", 0.6667, 0.3333, 0.1905], ["N", 0.8333, 0.6667, 0.1905], ["N", 0.8333, 0.1667, 0.1905], ["Ga", 0.0, 0.5, 0.2348], ["Ga", 0.1667, 0.8333, 0.2348], ["Ga", 0.0, 0.0, 0.2348], ["Ga", 0.1667, 0.3333, 0.2348], ["Ga", 0.3333, 0.6667, 0.2348], ["Ga", 0.3333, 0.1667, 0.2348], ["Ga", 0.5, 0.5, 0.2348], ["Ga", 0.6667, 0.8333, 0.2348], ["Ga", 0.5, 0.0, 0.2348], ["Ga", 0.6667, 0.3333, 0.2348], ["Ga", 0.8333, 0.6667, 0.2348], ["Ga", 0.8333, 0.1667, 0.2348], ["N", 0.1667, 0.6667, 0.2492], ["N", 0.3333, 1.0, 0.2492], ["N", 0.1667, 0.1667, 0.2492], ["N", 0.3333, 0.5, 0.2492], ["N", 0.5, 0.8333, 0.2492], ["N", 0.5, 0.3333, 0.2492], ["N", 0.6667, 0.6667, 0.2492], ["N", 0.8333, 1.0, 0.2492], ["N", 0.6667, 0.1667, 0.2492], ["N", 0.8333, 0.5, 0.2492], ["N", 0.0, 0.8333, 0.2492], ["N", 1.0, 0.3333, 0.2492], ["H", 0.3333, 1.0, 0.2723], ["H", 0.1667, 0.1667, 0.2723], ["H", 0.3333, 0.5, 0.2723], ["H", 0.5, 0.8333, 0.2723], ["H", 0.6667, 0.6667, 0.2723], ["H", 0.6667, 0.1667, 0.2723], ["H", 0.8333, 0.5, 0.2723], ["H", 0.0, 0.8333, 0.2723], ["H", 1.0, 0.3333, 0.2723], ["O", 0.5165, 0.4868, 0.9587], ["O", 0.9528, 0.9474, 0.9581], ["Ti", 0.2247, 0.8339, 0.8914], ["Hf", 0.3418, 0.8442, 0.7048], ["O", 0.6175, 0.4034, 0.8438], ["O", 0.4741, 0.8917, 0.812], ["Ti", 0.4841, 0.6637, 0.7048], ["O", 0.5702, 0.7315, 0.843], ["Ti", 0.9818, 0.816, 0.9391], ["Ti", 0.9867, 0.1408, 0.6993], ["Hf", 0.9727, 0.7083, 0.8123], ["O", 0.0265, 0.3755, 0.9074], ["Ti", 0.738, 0.6783, 0.7616], ["O", 0.6634, 0.7038, 0.7249], ["O", 0.8025, 0.6906, 0.8398], ["O", 0.2182, 0.3798, 0.9562], ["O", 0.983, 0.0713, 0.9019], ["O", 0.8527, 0.2872, 0.8551], ["O", 0.9052, 0.1764, 0.9636], ["O", 0.2839, 0.2524, 0.9003], ["O", 0.9713, 0.5775, 0.7787], ["Ti", 0.8658, 0.6238, 0.8715], ["O", 0.2508, 0.6259, 0.7878], ["O", 0.4349, 0.2823, 0.7267], ["Hf", 0.8342, 0.0383, 0.9336], ["Hf", 0.8666, 0.1806, 0.7686], ["Ti", 0.4298, 0.637, 0.8719], ["O", 0.5414, 0.4686, 0.9053], ["O", 0.3528, 0.4914, 0.7237], ["O", 0.2702, 0.2459, 0.7758], ["O", 0.1291, 0.1479, 0.7225], ["O", 0.9536, 0.4887, 0.6752], ["O", 0.3611, 0.1661, 0.9568], ["Ti", 0.4697, 0.3225, 0.8727], ["Ti", 0.9938, 0.0936, 0.8227], ["Ti", 0.8141, 0.8252, 0.6968], ["O", 0.4623, 0.4848, 0.6759], ["O", 0.898, 0.219, 0.7252], ["O", 0.0653, 0.0147, 0.8467], ["Ti", 0.0249, 0.9765, 0.7482], ["O", 0.9785, 0.8336, 0.7198], ["Hf", 0.6943, 0.496, 0.9327], ["O", 0.2876, 0.6304, 0.8515], ["O", 0.3286, 0.8903, 0.8571], ["O", 0.9387, 0.4622, 0.7297], ["O", 0.8445, 0.6992, 0.9075], ["O", 0.6501, 0.7371, 0.7893], ["O", 0.8503, 0.6901, 0.6749], ["Ti", 0.3614, 0.403, 0.9291], ["O", 0.365, 0.195, 0.675], ["O", 0.4097, 0.496, 0.7989], ["O", 0.691, 0.5163, 0.7839], ["Ti", 0.4835, 0.1356, 0.9363], ["O", 0.1767, 0.9796, 0.7618], ["O", 0.0816, 0.3759, 0.7681], ["O", 0.1139, 0.2786, 0.8242], ["O", 0.951, 0.991, 0.6723], ["O", 0.4755, 0.0102, 0.6761], ["Ti", 0.3293, 0.3444, 0.7013], ["O", 0.4374, 0.4734, 0.8575], ["Ti", 0.1109, 0.5582, 0.7612], ["O", 0.0469, 0.5089, 0.9605], ["O", 0.5315, 0.2351, 0.9017], ["O", 0.8028, 0.5796, 0.7329], ["O", 0.6563, 0.3236, 0.9572], ["Ti", 0.7837, 0.4356, 0.7564], ["Ti", 0.4948, 0.1815, 0.7003], ["O", 0.3488, 0.1524, 0.8533], ["O", 0.326, 0.5218, 0.9089], ["O", 0.5949, 0.1547, 0.8404], ["O", 0.6608, 0.8751, 0.9553], ["Ti", 0.7526, 0.331, 0.8299], ["Ti", 0.6443, 0.8919, 0.8073], ["O", 0.3606, 0.6947, 0.6763], ["O", 0.5366, 0.0249, 0.9608], ["O", 0.5046, 0.7876, 0.9009], ["O", 0.8052, 0.0205, 0.8277], ["Ti", 0.8496, 0.3067, 0.8954], ["O", 0.7469, 0.1316, 0.9112], ["O", 0.6553, 0.7991, 0.6748], ["O", 0.396, 0.0337, 0.7274], ["O", 0.6864, 0.2803, 0.7303], ["O", 0.3502, 0.6988, 0.9579], ["O", 0.1773, 0.8083, 0.8099], ["O", 0.6673, 0.2984, 0.6755], ["O", 0.432, 0.1259, 0.792], ["Ti", 0.8314, 0.3195, 0.6986], ["O", 0.1612, 0.799, 0.6772], ["O", 0.8652, 0.9774, 0.7241], ["O", 0.1166, 0.8158, 0.9601], ["O", 0.127, 0.9301, 0.906], ["O", 0.8306, 0.6524, 0.9612], ["Hf", 0.9877, 0.6584, 0.7048], ["O", 0.8857, 0.5188, 0.8341], ["Ti", 0.158, 0.5158, 0.9309], ["Ti", 0.2997, 0.7497, 0.8207], ["Ti", 0.4766, 0.8484, 0.9359], ["O", 0.6943, 0.002, 0.7741], ["O", 0.1804, 0.6713, 0.9085], ["Ti", 0.1332, 0.0814, 0.8858], ["O", 0.9113, 0.8005, 0.778], ["O", 0.0437, 0.7368, 0.8637], ["O", 0.7935, 0.302, 0.7892], ["O", 0.3813, 0.9454, 0.9179], ["O", 0.1581, 0.297, 0.677], ["O", 0.4627, 0.7856, 0.7267], ["O", 0.167, 0.6991, 0.7296], ["Hf", 0.5849, 0.5677, 0.8237], ["Ti", 0.2334, 0.3719, 0.7912], ["O", 0.8592, 0.1951, 0.6731], ["Ti", 0.4198, 0.0579, 0.8315], ["Ti", 0.3445, 0.1401, 0.7601], ["O", 0.9789, 0.0809, 0.78], ["O", 0.8067, 0.4531, 0.8991]]}, "definitions": "The barrier for holes is the channel's valence edge less the insulator's, and that for electrons is the insulator's conduction edge less the channel's. By our own rule, the glass's valence edge passes over one filled level for every 20 anions, which in oxides usually puts it 0.2 to 0.7 eV under the highest, and with nitrogen can put it further. Its conduction edge passes over up to as many empty levels that are spread over fewer than ten atoms.", "run_times": ["r²SCAN and HSE06 on the channel's crystal (4 atoms): 11 s on 16 vCPUs (Intel Xeon).", "melt, quench and vibrations of the glass with PET-MAD, 6 runs (105 atoms): 1,801 to 2,863 s each on 4 vCPUs (AMD EPYC).", "r²SCAN relaxation of the glass in the DFT code, 6 runs (105 atoms): 238 to 705 s each on 16 vCPUs (AMD EPYC, Intel Xeon).", "levels of the glass in the DFT code, once with HSE06 and twice with dielectric-dependent PBE0, 6 runs (105 atoms): 349 to 1,155 s each on 16 vCPUs (AMD EPYC, Intel Xeon).", "melt and quench of the insulator on the channel with PET-MAD, 10 runs (282 atoms): 697 to 2,134 s each on 16 vCPUs (AMD EPYC, Intel Xeon).", "r²SCAN relaxation of the stack in the DFT code, 10 runs (372 atoms): 369 to 894 s each on 16 vCPUs (AMD EPYC)."]}